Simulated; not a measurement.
{"formula": "Sc5Pb3", "space_group": "P6_3/mcm", "property": "relaxed structure and ground state", "method": {"name": "optB88-vdW", "program": "VASP 6.6.1", "in_general": "The crystal is relaxed with density functional theory in VASP, a plane-wave PAW code, using optB88-vdW, a nonlocal van der Waals functional, with spin. DFT starts from a learned potential's guess (PET-MAD or PET-OMat) where that lies near the starting structure, and from the starting structure too where the guess goes far. A few collinear magnetic orders are tried wherever a moment survives, and the relaxation keeps the starting symmetry unless such an order lowers it. All this is at 0 K, for perfectly ordered crystals, without zero-point energy, spin–orbit coupling or a Hubbard U. VASP gives the energies, forces and stresses, and our own optimiser moves the atoms and the cell, with the stress corrected for the finite cutoff."}, "structure": {"cell": {"a": 8.515, "c": 6.164}, "sites": [["Sc", "4d", "1/3", "2/3", 0], ["Sc", "6g", 0.2341, 0, 0.25], ["Pb", "6g", 0.6069, 0, 0.25]], "relaxed_in": "optB88-vdW", "starting_structure": "a measured one from the Crystallography Open Database", "before_relaxation": {"space_group": "P6_3/mcm", "cell": {"a": 8.467, "c": 6.158}, "sites": [["Sc", "4d", "1/3", "2/3", 0], ["Sc", "6g", 0.24, 0, 0.25], ["Pb", "6g", 0.606, 0, 0.25]]}}, "values": {"volume_Å3_per_atom": 24.19, "density_g_per_cm3": 7.26, "formation_energy_eV_per_atom": -0.497, "band_gap_eV": 0.0, "magnetic_order": "none"}, "measured": ["Measured at an unlisted temperature: a = 8.467 Å and c = 6.158 Å (Jeitschko and Parthé, Acta Crystallographica 19, 275, 1965; COD 2310215). The relaxed volume is 1.2% larger. In the measured cell, the relaxed fractional coordinates put every atom within 0.05 Å of its measured place."], "notes_on_the_results": {"notes": ["Relaxed Sc₅Pb₃: space group P6_3/mcm, 16 atoms in the primitive cell, 24.19 Å³ per atom, 7.26 g/cm³", "Neighbours: Sc1 has 6 Pb at 3.04 Å and 8 Sc (2 at 3.08 and 6 at 3.68 Å). Sc2 has 5 Pb (2 at 2.92, 1 at 3.17 and 2 at 3.37 Å) and 10 Sc (2 at 3.45, 4 at 3.67 and 4 at 3.68 Å). Pb has 9 Sc at 2.92 to 3.37 Å and 2 Pb at 3.58 Å.", "Formation energy: −0.497 eV per atom, from hcp Sc (space group P6_3/mmc) and fcc Pb (space group Fm-3m).", "Magnetism: no moments. No lower state came from starting with parallel or opposed spins.", "Band gap (optB88-vdW): none, so it is a metal. The density of states at the Fermi level, averaged over about 0.1 eV, is 0.71 per eV per atom."]}, "run_times": {"this_calculation": ["The learned potential PET-MAD, first guess at the structure, which DFT may not use (16 atoms): 13 s on 4 vCPUs (AMD EPYC).", "VASP, optB88-vdW single point, 10 runs (16 atoms): from 90 s (80 k-points, light settings) to 9.7 min (80 k-points, spin-polarised, light settings) on 32 vCPUs, summing to 38 min.", "The learned potential PET-OMat, finite-difference Hessian to precondition DFT's relaxation (16 atoms): 12 s on 4 vCPUs (AMD EPYC).", "VASP, optB88-vdW relaxation (16 atoms, 80 k-points, 4 steps): 6.0 min on 32 vCPUs (Intel Xeon).", "VASP, optB88-vdW single point with band energies (16 atoms, 175 k-points, bands at 64 k-points): 16 min on 32 vCPUs (Intel Xeon).", "Together these used 32 vCPU-hours."]}}